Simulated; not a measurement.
{"formula": "Ag2CuHgCl6", "space_group": "P1", "property": "relaxed structure and formation energy", "method": {"name": "r²SCAN+rVV10", "program": "dft"}, "notes": ["The values with spin–orbit coupling rest on a further run, with no atom moved and the spins started along c. All the others leave it out.", "The hull is built from a list of measured and predicted phases of these elements, in the same method. Most of those were relaxed by a learned potential and then loosely by DFT, which in a few left the potential's cell as it was.", "In our tests the cohesive energies of 22 transition metals missed by 0.4 eV per atom on average, and a compound carries its elements' errors in proportion.", "A label such as Ag1 counts that element's sites, in the structure's order.", "The formation energy is relative to fcc Ag, fcc Cu, solid Hg and Cl₂ molecules.", "Our list of phases has no other structure of this formula, so none was compared.", "r²SCAN binds monovalent Cu in halides too weakly against divalent Cu and the metal, by 0.3 to 0.5 eV for each Cu atom in our tests against measurement. So it makes the real CuCl, CuBr and CuI unstable, and halides with less Cu too stable.", "Its gap is called direct or indirect in the zone of the magnetic cell, which is twice as large as the crystal's primitive cell and folds its bands.", "Without a U, the gap in r²SCAN+rVV10 of a compound with moments on an open d shell can be several times too narrow.", "r²SCAN+rVV10 can choose the wrong magnetic order, or give one to a crystal that really has none."], "caution": "Some of these results are doubtful; see the notes after them.", "structure": {"cell": {"a": 6.485, "b": 6.714, "c": 6.73, "alpha": 65.84, "beta": 64.73, "gamma": 63.81}, "sites": [["Ag", "1a", 0, 0, 0], ["Ag", "1a", 0.4409, 0.5234, 0.5405], ["Cu", "1a", 0.763, 0.6309, 0.8279], ["Hg", "1a", 0.255, 0.1482, 0.3206], ["Cl", "1a", 0.0375, 0.8903, 0.4162], ["Cl", "1a", 0.1161, 0.3964, 0.9169], ["Cl", "1a", 0.4199, 0.8559, 0.7224], ["Cl", "1a", 0.5168, 0.361, 0.2192], ["Cl", "1a", 0.6769, 0.8489, 0.0556], ["Cl", "1a", 0.8452, 0.3905, 0.6187]], "relaxed_in": "r²SCAN+rVV10", "before_relaxation": {"source": "a calculated one from the Alexandria database", "space_group": "P1", "cell": {"a": 6.643, "b": 6.816, "c": 7.04, "alpha": 71.14, "beta": 68.91, "gamma": 65.95}, "sites": [["Ag", "1a", 0, 0, 0], ["Ag", "1a", 0.3973, 0.4552, 0.6471], ["Cu", "1a", 0.7413, 0.6214, 0.8492], ["Hg", "1a", 0.2586, 0.1135, 0.356], ["Cl", "1a", 0.0522, 0.8827, 0.4005], ["Cl", "1a", 0.0665, 0.3855, 0.9602], ["Cl", "1a", 0.3981, 0.8205, 0.76], ["Cl", "1a", 0.4719, 0.3418, 0.2992], ["Cl", "1a", 0.6796, 0.8671, 0.0354], ["Cl", "1a", 0.8135, 0.3821, 0.6499]]}}, "values": {"formation_energy_eV_per_atom": -0.728, "energy_above_hull_meV_per_atom": 36, "cohesive_energy_eV_per_atom": 2.64, "band_gap_eV": 0.7, "gap_is_direct": false, "least_direct_gap_eV": 0.8, "density_g_per_cm3": 5.03, "volume_Å3_per_atom": 22.88, "magnetic_order": "antiferromagnetic", "kind_of_order_is_decided_in_this_method": true, "net_moment_μB_per_formula_unit": 0.0, "formation_energy_with_spin_orbit_eV_per_atom": -0.724, "band_gap_with_spin_orbit_eV": 0.67, "dimensions_of_bonding": 3, "is_polar": true, "nearest_neighbours_Å": {"Cu–Cl": 2.28, "Hg–Cl": 2.4, "Ag–Cl": 2.54}, "neighbours": {"Ag1": "6 Cl at 2.54 to 3.19 Å [AgCl₆ octahedron, uneven bonds, angles 67 to 117°]", "Ag2": "6 Cl (5 at 2.58 to 2.89 and 1 at 3.26 Å) [AgCl₆ octahedron, uneven bonds, angles 72 to 113°]", "Cu": "6 Cl (4 at 2.28 to 2.31 and 2 at 2.80 to 2.91 Å) [CuCl₆ octahedron, uneven bonds, angles 86 to 96°]", "Hg": "6 Cl (2 at 2.40 to 2.42 and 4 at 2.83 to 2.94 Å, the nearest two 173° apart)", "Cl1": "1 Hg at 2.42 Å, 2 Ag at 2.68 and 2.85 Å and 1 Cu at 2.91 Å", "Cl2 and Cl3": "1 Cu at 2.29 to 2.30 Å, 2 Ag at 2.58 to 2.89 Å and 1 Hg at 2.83 to 2.93 Å", "Cl4": "1 Hg at 2.40 Å, 2 Ag at 2.58 and 3.19 Å and 1 Cu at 2.80 Å", "Cl5 and Cl6": "1 Cu at 2.28 to 2.31 Å, 2 Ag (1 at 2.54 to 2.58 and 1 at 2.97 to 3.26 Å) and 1 Hg at 2.84 to 2.94 Å"}, "shortest_distances_of_other_pairs_Å": {"Ag–Hg": 3.64, "Ag–Cu": 3.66}, "lowest_mixture_of_other_formulas": [{"formula": "AgCl", "space_group": "Fm-3m", "share_of_atoms": 0.4, "formation_energy_eV_per_atom": -0.673, "structure_is_from": "the Materials Project"}, {"formula": "CuCl2", "space_group": "C2/m", "share_of_atoms": 0.3, "formation_energy_eV_per_atom": -0.804, "structure_is_from": "the Materials Project"}, {"formula": "HgCl2", "space_group": "Pnma", "share_of_atoms": 0.3, "formation_energy_eV_per_atom": -0.845, "structure_is_from": "the Materials Project"}], "energy_above_that_mixture_meV_per_atom": 36}, "notes_on_the_results": {"notes": ["DFT reaches this structure both by itself and after a learned potential has taken the relaxation's first steps. No distortion of lower symmetry was looked for, except any that an order of spins or orbitals brings, so the crystal may be unstable against one.", "The crystal's relaxation moved far from the starting structure.", "Through its 6 Cl, Ag1 shares a face with 1 Cu, edges with 3 Hg, and corners with 6 Ag (Ag–Cl–Ag 112 to 127°) and 3 Cu. Through its 6 Cl, Ag2 shares a face with 1 Hg, edges with 3 Cu, and corners with 6 Ag (Ag–Cl–Ag 112 to 127°) and 3 Hg. Through its 6 Cl, Cu shares a face with 1 Ag, edges with 3 Ag, and corners with 3 Ag and 6 Hg. Through its 6 Cl, Hg shares a face with 1 Ag, edges with 3 Ag, and corners with 3 Ag and 6 Cu."], "on_the_method": {"known_error": "On compounds with a large volume per atom in our tests, it missed measured formation enthalpies by 0.06 eV per atom and volumes by 1.7% on average. Its competing phases and elements may have used any of our builds. Put on one zero, their energies agreed within 0.13 meV per atom in nine of ten, but about one magnetic run in fifty ended in another state."}}, "run_times": {"relaxation_and_ground_state": ["The learned potential PET-MAD, first guess at the structure, which DFT may not use (10 atoms): 19 s on 4 vCPUs (AMD EPYC).", "r²SCAN+rVV10 single point, 29 runs: from 14 s (10 atoms, 100 k-points, light settings) to 67 s (20 atoms, 108 k-points, spin-polarised) on 16 vCPUs (Intel Xeon), summing to 16 min.", "r²SCAN+rVV10 relaxation, 4 runs (10 atoms, spin-polarised): from 14 s (48 k-points, 2 steps) to 69 s (80 k-points, 7 steps) on 16 vCPUs (Intel Xeon), summing to 2.8 min.", "r²SCAN+rVV10 single point with band energies, 4 runs (20 atoms, spin-polarised): from 36 s (30 k-points, bands at 14 k-points) to 4.3 min (108 k-points, bands at 176 k-points) on 16 vCPUs, summing to 7.8 min.", "r²SCAN+rVV10+SOC single point with band energies (20 atoms, 30 k-points, bands at 14 k-points): 64 s on 16 vCPUs (Intel Xeon).", "Together these used 7.3 vCPU-hours."]}}